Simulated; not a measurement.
{"material": "amorphous SiO₂/largely crystalline HfO₂ with an oxide layer of 75% Mg and 25% La", "family": "dipole layers between amorphous silica and largely crystalline hafnia", "design": {"dopant": "La", "codopant": "Mg", "share": 75}, "added_cations_1e14_per_cm2": {"La": 1.81, "Mg": 5.44}, "method": "Learned potentials made this structure. NEP89 quenched the two films, and PET-MAD relaxed them, and then, with every mass set to 25 u, melted the middle of the stack at 5000 K, held it at 3200 K for 4.5 ps, cooled it to 1400 K in 9 ps and then to 100 K, and relaxed it. r²SCAN at 500 eV (PAW, Γ point, dipole correction) then relaxed it for up to 12 steps, towards 0.12 eV/Å. Atoms tagged 0 stayed where the potentials put them, and those tagged 2 moved as one body. The undoped stacks' and crystalline oxides' values were calculated beforehand in the DFT code, with the same PAW files. A threshold shift is the vacuum step of a blank, which is the same stack with a layer of HfO₂, less this stack's.", "check_against_measurements": "This method missed its check: for six elements, differences between mean shifts were 0.32 V off, where 0.25 was allowed and predicting no change gives 0.44. That supports a large change's direction, and not its size. The other quantities are unchecked.", "limits": "There is no silicon channel, gate metal or fixed charge, and the layer was put at the interface by hand. The potentials have no explicit long-range electrostatics. PET-MAD's energies favour large dipoles more than r²SCAN's do, so it probably exaggerates differences between layers. The slab's free faces can set its gap. The melt's height is fixed by an assumed volume for each oxide, which the added thickness mostly repeats.", "note": "This is one small glass. Its step scatters from glass to glass by 0.6 to 1.2 V, depending on the layer, so only the mean of many is a prediction. A state's shares are as the DFT code divides it among the atoms, and another division would give other shares.", "zero_of_the_shifts": "The blank only adds HfO₂ to HfO₂, which should shift nothing, yet its vacuum step lies 0.26 ± 0.05 V from that of the stack with no layer, for an unknown cause. So the zero of these shifts is unsure by about that much, and those from the blank were mostly more negative than the measured ones.", "threshold_shift_of_all_cells_V": {"mean": -0.414, "standard_error": 0.083, "cells": 127, "mean_from_the_stack_with_no_layer": -0.152}, "r2SCAN": {"vacuum_step_hafnia_less_silica_eV": -1.833, "slab_gap_eV": 3.346, "highest_filled_state_shares": {"Si": 0.02, "O": 0.96, "Hf": 0.01, "Mg": 0.01, "La": 0.0}, "lowest_empty_state_shares": {"Si": 0.0, "O": 0.42, "Hf": 0.51, "Mg": 0.0, "La": 0.07}, "threshold_shift_V": -0.189, "largest_force_left_eV_per_angstrom": 0.1, "dopants": {"La": {"effective_coordination_number": 4.54, "oxygen_bond_angstrom": 2.337, "share_of_its_oxygens_on_Si": 0.6, "share_of_its_oxygens_on_Hf": 0.5}, "Mg": {"effective_coordination_number": 4.3, "oxygen_bond_angstrom": 2.029, "share_of_its_oxygens_on_Si": 0.86, "share_of_its_oxygens_on_Hf": 0.29}}, "Si_O_Si_bridges": 37, "oxygens_on_one_Si": 22, "O_O_bonds": 0}, "structure_from_the_learned_potentials": {"cell_angstrom": [10.5, 10.5, 29.0], "elements": "Si O Si O Si O Si Si O O O Si O Si O O O Si O O O O Si O Si O O O O Si O O O O O O Si Si Si Si Si O O O O O Si O O O O O O O O O Si O O O Si Si O O O Si O Si O O Si Si O O Hf Hf O O Hf O Hf O O O O Hf Hf O Hf O Hf O O Hf O O O O O Hf O Hf O O O O Hf O O O O Hf O O Hf O O Hf Hf O O Hf O Hf Hf O Hf O O O Hf O O O Hf O O O O O O Hf Hf O O Mg O O O O Mg La Mg O La Mg O O Mg O Mg", "tags": "01010000111111011111110110011001001011101000011110000010000101001101001012122112212112211222111221112121111122121111221112221212122122122212122211111111111111111", "positions_angstrom": [[3.743, 9.258, 7.574], [4.323, 3.009, 17.976], [0.996, 9.025, 6.733], [6.079, 1.94, 11.195], [5.669, 6.847, 7.74], [3.729, 0.395, 7.788], [1.188, 6.043, 6.413], [9.689, 3.949, 6.182], [9.15, 9.29, 13.784], [6.26, 8.939, 12.064], [8.518, 7.766, 11.032], [8.691, 1.447, 9.629], [4.567, 6.793, 11.748], [5.055, 3.965, 14.415], [6.398, 7.084, 9.166], [5.074, 7.978, 14.105], [6.234, 2.853, 14.408], [1.118, 5.864, 14.693], [0.267, 4.67, 10.29], [8.615, 0.385, 10.842], [8.034, 4.592, 15.515], [1.316, 4.861, 13.406], [3.985, 4.706, 6.535], [3.554, 1.506, 10.936], [6.661, 1.397, 14.992], [5.349, 4.508, 5.609], [6.988, 3.467, 7.443], [8.85, 2.92, 10.294], [3.717, 9.367, 12.034], [10.188, 5.199, 8.848], [9.614, 4.097, 7.809], [0.197, 5.3, 15.907], [8.946, 6.193, 9.132], [3.477, 3.138, 6.773], [5.762, 5.006, 13.273], [4.702, 2.614, 8.855], [8.07, 3.289, 16.421], [9.523, 7.977, 14.608], [4.798, 2.526, 10.507], [4.295, 1.884, 7.47], [9.855, 3.656, 11.328], [2.595, 9.152, 6.425], [4.532, 5.652, 7.785], [8.241, 4.316, 5.477], [0.747, 9.041, 8.344], [4.615, 4.132, 10.994], [5.397, 5.382, 11.681], [9.25, 4.787, 12.303], [6.919, 5.644, 11.122], [8.18, 1.117, 6.438], [0.695, 7.567, 6.066], [9.844, 1.242, 8.448], [0.072, 10.287, 6.245], [0.232, 5.026, 5.596], [1.73, 10.092, 10.559], [2.716, 5.594, 6.01], [6.854, 4.629, 6.291], [5.634, 1.477, 6.658], [7.288, 1.22, 8.849], [2.079, 0.755, 12.92], [9.772, 1.103, 6.796], [1.737, 8.702, 9.633], [5.046, 8.304, 7.238], [3.22, 8.6, 8.967], [0.352, 2.639, 12.027], [7.713, 6.722, 10.116], [6.85, 6.189, 6.801], [4.851, 8.266, 12.488], [0.929, 5.877, 8.024], [10.278, 2.436, 5.998], [2.854, 0.207, 11.64], [7.044, 1.832, 7.353], [8.137, 1.815, 15.728], [3.034, 3.047, 21.511], [5.359, 1.174, 18.077], [1.785, 6.539, 23.097], [5.888, 4.794, 23.521], [9.385, 6.432, 18.034], [2.664, 10.089, 19.36], [0.639, 4.79, 23.523], [1.786, 3.042, 23.097], [6.814, 1.421, 19.491], [8.284, 3.041, 21.511], [6.836, 3.23, 17.514], [8.086, 7.12, 14.55], [9.697, 8.29, 21.993], [7.036, 3.042, 23.098], [4.227, 8.196, 19.892], [2.771, 3.029, 19.341], [0.641, 8.29, 23.517], [4.448, 8.294, 21.993], [5.563, 10.043, 21.707], [4.232, 4.915, 19.722], [5.365, 4.814, 17.968], [9.3, 1.252, 19.703], [0.641, 1.292, 23.52], [8.282, 6.545, 21.51], [4.13, 1.246, 19.859], [9.836, 8.214, 16.17], [5.515, 8.304, 18.347], [3.082, 4.795, 23.469], [7.974, 6.451, 19.44], [0.311, 6.538, 21.707], [0.945, 2.189, 15.101], [1.675, 8.281, 19.677], [4.194, 9.944, 17.991], [7.978, 10.115, 19.505], [1.491, 6.573, 17.839], [0.313, 3.042, 21.707], [3.032, 10.041, 21.509], [6.791, 9.892, 17.902], [9.698, 4.79, 21.994], [9.445, 4.676, 19.843], [6.864, 4.761, 19.48], [0.369, 4.867, 18.019], [9.438, 8.606, 19.559], [8.333, 1.295, 23.469], [1.784, 10.04, 23.094], [0.301, 8.162, 18.062], [1.686, 4.834, 19.652], [1.671, 1.326, 19.297], [9.698, 1.292, 21.993], [5.89, 1.292, 23.522], [7.034, 6.543, 23.096], [8.122, 3.037, 19.401], [3.083, 8.292, 23.468], [2.843, 6.561, 19.385], [3.082, 1.294, 23.462], [6.905, 8.204, 19.811], [8.33, 4.793, 23.466], [4.448, 4.793, 21.994], [9.286, 3.317, 17.572], [8.333, 8.292, 23.469], [8.282, 10.044, 21.512], [1.77, 2.716, 13.496], [5.562, 3.042, 21.708], [3.033, 6.542, 21.51], [5.891, 8.295, 23.52], [3.659, 3.371, 13.95], [0.309, 10.041, 21.707], [6.772, 6.645, 17.665], [4.45, 1.292, 21.991], [7.036, 10.042, 23.098], [5.562, 6.544, 21.706], [1.308, 9.819, 17.666], [6.999, 8.819, 13.915], [5.584, 1.025, 16.108], [4.247, 6.688, 17.712], [0.156, 7.07, 13.81], [1.578, 3.313, 17.666], [7.853, 5.234, 13.59], [0.445, 1.404, 17.051], [4.218, 6.731, 15.456], [5.029, 4.886, 15.783], [10.023, 9.345, 11.672], [6.795, 0.332, 11.846], [2.422, 6.625, 15.103], [1.101, 7.618, 10.654], [8.37, 6.351, 16.364], [6.877, 0.303, 13.866], [0.504, 6.036, 11.909]]}, "structure_after_r2SCAN": {"cell_angstrom": [10.5, 10.5, 29.0], "elements": "Si O Si O Si O Si Si O O O Si O Si O O O Si O O O O Si O Si O O O O Si O O O O O O Si Si Si Si Si O O O O O Si O O O O O O O O O Si O O O Si Si O O O Si O Si O O Si Si O O Hf Hf O O Hf O Hf O O O O Hf Hf O Hf O Hf O O Hf O O O O O Hf O Hf O O O O Hf O O O O Hf O O Hf O O Hf Hf O O Hf O Hf Hf O Hf O O O Hf O O O Hf O O O O O O Hf Hf O O Mg O O O O Mg La Mg O La Mg O O Mg O Mg", "tags": "01010000111111011111110110011001001011101000011110000010000101001101001012122112212112211222111221112121111122121111221112221212122122122212122211111111111111111", "positions_angstrom": [[3.743, 9.258, 7.574], [4.417, 2.933, 17.701], [0.996, 9.025, 6.733], [6.05, 1.998, 11.17], [5.669, 6.847, 7.74], [3.729, 0.395, 7.788], [1.188, 6.043, 6.413], [9.689, 3.949, 6.182], [9.174, 9.307, 13.676], [6.237, 8.92, 11.811], [8.566, 7.796, 11.019], [8.692, 1.486, 9.602], [4.498, 6.835, 11.594], [5.027, 3.884, 14.225], [6.398, 7.084, 9.166], [5.14, 7.976, 13.92], [6.24, 2.818, 14.115], [1.163, 5.85, 14.463], [0.303, 4.643, 10.247], [8.626, 0.427, 10.809], [8.059, 4.541, 15.234], [1.332, 4.832, 13.19], [3.985, 4.706, 6.535], [3.5, 1.599, 10.966], [6.679, 1.363, 14.698], [5.349, 4.508, 5.609], [6.988, 3.467, 7.443], [8.8, 2.973, 10.228], [3.719, 9.423, 11.959], [10.188, 5.199, 8.848], [9.614, 4.097, 7.809], [0.225, 5.292, 15.664], [8.946, 6.193, 9.132], [3.477, 3.138, 6.773], [5.641, 5.04, 13.164], [4.702, 2.614, 8.855], [8.135, 3.227, 16.112], [9.553, 7.951, 14.417], [4.766, 2.578, 10.491], [4.295, 1.884, 7.47], [9.847, 3.652, 11.257], [2.595, 9.152, 6.425], [4.532, 5.652, 7.785], [8.241, 4.316, 5.477], [0.747, 9.041, 8.344], [4.577, 4.197, 10.887], [5.339, 5.441, 11.579], [9.264, 4.802, 12.205], [6.919, 5.714, 11.16], [8.18, 1.117, 6.438], [0.695, 7.567, 6.066], [9.844, 1.242, 8.448], [0.072, 10.287, 6.245], [0.232, 5.026, 5.596], [1.753, 10.146, 10.471], [2.716, 5.594, 6.01], [6.854, 4.629, 6.291], [5.634, 1.477, 6.658], [7.288, 1.22, 8.849], [1.991, 0.69, 12.867], [9.772, 1.103, 6.796], [1.747, 8.72, 9.607], [5.046, 8.304, 7.238], [3.22, 8.6, 8.967], [0.29, 2.557, 11.904], [7.73, 6.764, 10.114], [6.85, 6.189, 6.801], [4.847, 8.292, 12.326], [0.929, 5.877, 8.024], [10.278, 2.436, 5.998], [2.836, 0.245, 11.592], [7.044, 1.832, 7.353], [8.162, 1.762, 15.409], [3.141, 2.97, 21.186], [5.46, 1.104, 17.778], [1.892, 6.462, 22.773], [5.996, 4.716, 23.196], [9.495, 6.35, 17.779], [2.781, 9.985, 19.041], [0.746, 4.712, 23.199], [1.893, 2.964, 22.773], [6.915, 1.338, 19.204], [8.391, 2.963, 21.187], [6.916, 3.144, 17.229], [8.129, 7.092, 14.323], [9.804, 8.212, 21.668], [7.143, 2.964, 22.773], [4.324, 8.141, 19.57], [2.864, 2.939, 19.035], [0.748, 8.212, 23.193], [4.555, 8.216, 21.668], [5.67, 9.966, 21.383], [4.338, 4.846, 19.431], [5.462, 4.734, 17.689], [9.414, 1.172, 19.325], [0.748, 1.214, 23.196], [8.39, 6.467, 21.186], [4.233, 1.153, 19.544], [9.877, 8.152, 15.976], [5.618, 8.241, 18.023], [3.189, 4.717, 23.145], [8.061, 6.396, 19.136], [0.418, 6.46, 21.383], [0.81, 2.23, 14.919], [1.775, 8.186, 19.406], [4.304, 9.868, 17.668], [8.079, 10.049, 19.182], [1.596, 6.484, 17.551], [0.421, 2.964, 21.382], [3.139, 9.963, 21.185], [6.907, 9.832, 17.567], [9.805, 4.712, 21.67], [9.556, 4.573, 19.533], [6.973, 4.689, 19.19], [0.465, 4.779, 17.74], [9.53, 8.507, 19.293], [8.44, 1.218, 23.144], [1.892, 9.962, 22.77], [0.412, 8.064, 17.812], [1.798, 4.751, 19.354], [1.778, 1.225, 19.023], [9.806, 1.215, 21.669], [5.997, 1.214, 23.198], [7.141, 6.465, 22.772], [8.206, 2.97, 19.085], [3.19, 8.214, 23.143], [2.952, 6.48, 19.074], [3.189, 1.216, 23.138], [6.99, 8.155, 19.494], [8.437, 4.715, 23.141], [4.555, 4.715, 21.669], [9.355, 3.26, 17.251], [8.44, 8.215, 23.145], [8.389, 9.966, 21.187], [1.714, 2.69, 13.352], [5.669, 2.965, 21.384], [3.14, 6.465, 21.186], [5.998, 8.217, 23.196], [3.627, 3.268, 13.816], [0.416, 9.963, 21.383], [6.875, 6.567, 17.37], [4.557, 1.214, 21.667], [7.143, 9.964, 22.774], [5.669, 6.466, 21.382], [1.42, 9.714, 17.387], [7.059, 8.787, 13.646], [5.6, 0.995, 15.81], [4.348, 6.626, 17.419], [0.209, 7.083, 13.621], [1.642, 3.204, 17.393], [7.773, 5.253, 13.336], [0.475, 1.29, 16.865], [4.291, 6.665, 15.211], [5.04, 4.782, 15.598], [10.096, 9.453, 11.618], [6.758, 0.325, 11.627], [2.496, 6.571, 14.845], [1.11, 7.66, 10.633], [8.49, 6.253, 16.1], [6.885, 0.254, 13.596], [0.471, 6.078, 11.774]]}, "run_times": ["melt and quench of 2 cells with the learned potential PET-MAD, 64 runs (161 atoms): 1,964 to 5,217 s each on 4 vCPUs (AMD EPYC, Intel Xeon).", "r²SCAN relaxation, 127 runs (161 atoms): 102 to 968 s each on 16 vCPUs (AMD EPYC, Intel Xeon).", "HSE06 single point, 4 runs (161 atoms): 380 to 702 s each on 16 vCPUs (AMD EPYC, Intel Xeon)."]}